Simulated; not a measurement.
{"formula": "Sc2Ir4AlSi3", "space_group": "P-4m2", "property": "Mössbauer parameters", "of": {"nucleus": "193Ir"}, "method": {"name": "r²SCAN", "program": "dft", "known_error": "These runs use's own PAW data, which differ from the ground state's."}, "notes": ["Spin–orbit coupling is left out, which can move the gradients at and beside Ir. In our tests it moved some heavy elements' by next to nothing, and Bi's in Bi₂Se₃ by over half."], "structure": {"cell": {"a": 3.999, "c": 10.011}, "sites": [["Sc", "2g", 0, 0.5, 0.2447], ["Ir", "1a", 0, 0, 0], ["Ir", "1b", 0.5, 0.5, 0], ["Ir", "2g", 0, 0.5, 0.6404], ["Al", "1c", 0.5, 0.5, 0.5], ["Si", "1d", 0, 0, 0.5], ["Si", "2g", 0, 0.5, 0.8704]], "relaxed_in": "r²SCAN", "starting_structure": "a calculated one from the Alexandria database"}, "values": {"sites": {"Ir1": {"isomer_shift_mm_per_s": 0.14, "quadrupole_splitting_mm_per_s": 3.01, "Vzz_1e21_V_per_m2": 19.5, "asymmetry": 0, "Vzz_axis": "along c"}, "Ir2": {"isomer_shift_mm_per_s": 0.14, "quadrupole_splitting_mm_per_s": 2.94, "Vzz_1e21_V_per_m2": 19.0, "asymmetry": 0, "Vzz_axis": "along c"}, "Ir3": {"isomer_shift_mm_per_s": 1.58, "quadrupole_splitting_mm_per_s": 2.11, "Vzz_1e21_V_per_m2": 13.6, "asymmetry": 0.15, "Vzz_axis": "at right angles to c"}}, "mean_isomer_shift_mm_per_s": 0.86}, "ground_state": {"method": "r²SCAN", "program": "dft", "energy_above_hull_meV_per_atom": 84, "magnetic_order": "none"}, "notes_on_the_results": {"notes": ["The parameters are for atoms at rest. Velocities are for the γ ray of 73 keV. The splitting has the sign of eQVzz, for the ground level's tabulated quadrupole moment Q of +751 mb (Stone, IAEA, INDC(NDS)-0833, 2021). A site's number counts its element's sites in the structure's order.", "By Löwdin's projections in the DFT code, Ir1's d orbitals hold 8.14 electrons, and dxy + dx²−y² − (dxz + dyz)/2 − dz² is −0.19, with z along the axis of Vzz; Ir2's d orbitals hold 8.13 electrons, and dxy + dx²−y² − (dxz + dyz)/2 − dz² is −0.16, with z along the axis of Vzz; Ir3's d orbitals hold 8.26 electrons, and dxy + dx²−y² − (dxz + dyz)/2 − dz² is −0.09, with z along the axis of Vzz. These counts move charge from anions to cations, so they compare only between sites with like neighbours, and to about 0.03 electron. A positive imbalance makes Vzz more positive, but uneven p orbitals, which aren't counted, often outweigh it.", "The isomer shift is against Ir metal, from the density at the nucleus by a straight line that is fitted to the measured shifts of 7 sites. So few sites make the known error itself unsure, and five of them are complex ions, which we calculated in salts of our own choice."]}, "run_times": {"this_property": ["r²SCAN single point with electric field gradients (10 atoms, 2,560 k-points): 2.8 min on 4 vCPUs (Intel Xeon).", "r²SCAN single point with electric field gradients on a coarser k-mesh as a check (10 atoms, 1,152 k-points): 32 s on 4 vCPUs (Intel Xeon).", "r²SCAN single point (10 atoms, 588 k-points): 46 s on 4 vCPUs (Intel Xeon).", "Together these used 17 vCPU-minutes."]}}